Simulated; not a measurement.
{"material": "amorphous SiO₂/largely crystalline HfO₂ with an oxide layer of 75% Ti and 25% Li", "family": "dipole layers between amorphous silica and largely crystalline hafnia", "design": {"dopant": "Li", "codopant": "Ti", "share": 75}, "added_cations_1e14_per_cm2": {"Li": 1.81, "Ti": 5.44}, "method": "Learned potentials made this structure. NEP89 quenched the two films, and PET-MAD relaxed them, and then, with every mass set to 25 u, melted the middle of the stack at 5000 K, held it at 3200 K for 4.5 ps, cooled it to 1400 K in 9 ps and then to 100 K, and relaxed it. r²SCAN at 500 eV (PAW, Γ point, dipole correction) then relaxed it for up to 12 steps, towards 0.12 eV/Å. Atoms tagged 0 stayed where the potentials put them, and those tagged 2 moved as one body. The undoped stacks' and crystalline oxides' values were calculated beforehand in the DFT code, with the same PAW files. A threshold shift is the vacuum step of a blank, which is the same stack with a layer of HfO₂, less this stack's.", "check_against_measurements": "This method missed its check: for six elements, differences between mean shifts were 0.32 V off, where 0.25 was allowed and predicting no change gives 0.44. That supports a large change's direction, and not its size. The other quantities are unchecked. No measured shift was compared for Li. Measured with Ti alone, in other stacks: about +0.25 V for 1 nm of its oxide (Maeng et al., Applied Physics Letters 96, 082905, 2010).", "limits": "There is no silicon channel, gate metal or fixed charge, and the layer was put at the interface by hand. The potentials have no explicit long-range electrostatics. PET-MAD's energies favour large dipoles more than r²SCAN's do, so it probably exaggerates differences between layers. The slab's free faces can set its gap. The melt's height is fixed by an assumed volume for each oxide, which the added thickness mostly repeats.", "note": "This is one small glass. Its step scatters from glass to glass by 0.6 to 1.2 V, depending on the layer, so only the mean of many is a prediction. A state's shares are as the DFT code divides it among the atoms, and another division would give other shares.", "zero_of_the_shifts": "The blank only adds HfO₂ to HfO₂, which should shift nothing, yet its vacuum step lies 0.26 ± 0.05 V from that of the stack with no layer, for an unknown cause. So the zero of these shifts is unsure by about that much, and those from the blank were mostly more negative than the measured ones.", "threshold_shift_of_all_cells_V": {"mean": -0.454, "standard_error": 0.077, "cells": 128, "mean_from_the_stack_with_no_layer": -0.189}, "r2SCAN": {"vacuum_step_hafnia_less_silica_eV": -1.793, "slab_gap_eV": 2.04, "highest_filled_state_shares": {"O": 0.93, "Si": 0.05, "Hf": 0.0, "Ti": 0.0, "Li": 0.02}, "lowest_empty_state_shares": {"O": 0.19, "Si": 0.01, "Hf": 0.01, "Ti": 0.79, "Li": 0.0}, "threshold_shift_V": -0.592, "largest_force_left_eV_per_angstrom": 0.663, "dopants": {"Li": {"effective_coordination_number": 2.84, "oxygen_bond_angstrom": 1.904, "share_of_its_oxygens_on_Si": 0.5, "share_of_its_oxygens_on_Hf": 0.33}, "Ti": {"effective_coordination_number": 4.52, "oxygen_bond_angstrom": 1.871, "share_of_its_oxygens_on_Si": 0.68, "share_of_its_oxygens_on_Hf": 0.36}}, "Si_O_Si_bridges": 35, "oxygens_on_one_Si": 26, "O_O_bonds": 0}, "structure_from_the_learned_potentials": {"cell_angstrom": [10.5, 10.5, 29.0], "elements": "O Si Si Si O O O Si O O O Si Si O Si O Si Si Si O Si O O Si O O O Si Si O O O O O Si O O Si O O Si O O O O Si O O Si O O O O Si O Si O O O Si Si O O Si O O O O O O O O Hf O O Hf O O O O Hf O O Hf Hf O Hf O O O Hf O Hf O O O O O Hf O Hf O O O Hf O O Hf O O Hf Hf O O Hf O O O O Hf Hf O O O O Hf O Hf O O Hf O O O Hf O O O Hf O Hf O O Hf Ti O O Li O O Ti O O O O O Ti O O Ti Ti O O Li Ti", "tags": "111000111110010001101110010110011100010110000011001010110000011100100001212122111212211222111112212121112212111121222211221111222212112222221121111111111111111111111", "positions_angstrom": [[4.224, 2.347, 11.656], [4.253, 3.952, 11.446], [6.413, 7.394, 9.42], [1.159, 3.825, 6.183], [6.919, 7.622, 6.199], [6.469, 1.469, 6.42], [10.327, 4.226, 10.17], [0.167, 3.883, 11.717], [7.042, 8.289, 12.769], [7.778, 10.401, 11.34], [2.753, 7.855, 10.335], [8.874, 3.632, 6.509], [10.361, 4.846, 8.684], [5.762, 4.442, 11.207], [3.841, 4.795, 5.987], [1.033, 4.197, 7.77], [7.846, 0.888, 7.098], [8.179, 1.032, 10.211], [3.848, 8.957, 10.172], [4.77, 3.497, 5.588], [2.719, 7.85, 15.622], [1.304, 10.467, 10.982], [7.312, 5.512, 12.977], [8.081, 8.376, 7.083], [1.217, 0.791, 8.42], [0.956, 2.5, 11.889], [1.856, 8.238, 7.601], [7.688, 6.906, 12.214], [0.451, 0.02, 9.598], [8.982, 2.022, 6.802], [10.392, 9.069, 9.053], [9.665, 1.989, 19.336], [5.55, 4.868, 15.761], [1.0, 5.129, 12.349], [2.26, 1.358, 7.317], [3.602, 4.779, 7.586], [3.718, 9.927, 8.81], [7.207, 9.896, 12.764], [2.317, 4.683, 5.395], [9.281, 3.923, 12.63], [1.091, 0.909, 12.293], [7.567, 8.204, 8.642], [1.594, 2.268, 6.169], [10.159, 4.002, 5.557], [4.715, 6.122, 5.665], [6.066, 3.047, 6.471], [3.572, 4.664, 12.746], [7.722, 2.487, 10.696], [0.318, 7.854, 8.076], [0.245, 6.421, 8.85], [3.936, 10.074, 11.351], [8.157, 9.908, 6.542], [7.896, 10.386, 14.219], [4.162, 3.597, 8.529], [9.776, 1.002, 10.092], [7.007, 4.308, 16.251], [7.372, 3.883, 5.947], [3.384, 2.216, 8.13], [7.768, 0.681, 8.683], [3.17, 9.232, 7.434], [5.41, 7.195, 6.675], [3.619, 4.128, 9.967], [7.327, 6.702, 10.632], [5.368, 8.149, 18.896], [5.585, 6.609, 8.19], [2.811, 0.039, 6.541], [5.373, 8.335, 10.174], [9.612, 7.793, 6.956], [8.996, 4.578, 7.831], [4.389, 8.449, 6.743], [5.712, 3.369, 8.043], [5.793, 0.137, 13.047], [4.238, 0.026, 23.177], [0.319, 5.287, 15.039], [5.71, 0.027, 21.792], [2.496, 10.431, 19.313], [2.945, 8.784, 23.549], [8.23, 7.025, 21.597], [9.399, 8.877, 19.64], [9.233, 6.902, 12.846], [6.369, 1.397, 14.736], [8.234, 3.526, 21.598], [4.036, 8.99, 19.343], [4.238, 3.526, 23.179], [6.822, 5.279, 22.083], [4.368, 1.833, 14.536], [8.112, 3.531, 19.294], [5.705, 7.028, 21.789], [0.139, 1.776, 23.6], [0.138, 8.778, 23.602], [2.779, 7.007, 19.428], [2.011, 1.803, 19.925], [8.658, 0.318, 19.603], [7.174, 1.802, 19.937], [1.855, 5.273, 20.065], [2.985, 0.027, 21.591], [5.386, 8.775, 23.605], [5.863, 8.405, 17.418], [9.49, 3.526, 23.18], [3.278, 0.682, 17.689], [1.572, 5.281, 22.078], [1.207, 0.898, 15.791], [7.068, 4.383, 17.841], [7.959, 0.072, 17.815], [1.575, 1.778, 22.076], [0.454, 7.03, 21.787], [4.219, 3.944, 18.169], [6.825, 1.776, 22.085], [1.518, 3.33, 17.587], [0.547, 0.019, 18.292], [3.249, 0.622, 15.736], [10.327, 8.626, 17.694], [5.71, 3.528, 21.792], [7.594, 5.346, 20.027], [1.574, 8.779, 22.075], [0.459, 0.028, 21.786], [0.136, 5.278, 23.602], [5.383, 5.278, 23.605], [2.336, 5.741, 17.806], [2.675, 3.622, 19.256], [9.488, 7.027, 23.179], [8.236, 0.02, 21.599], [7.027, 2.746, 15.925], [9.621, 3.885, 17.801], [5.706, 0.033, 15.979], [8.376, 7.125, 19.412], [2.983, 3.529, 21.595], [9.493, 0.024, 23.178], [8.196, 5.279, 23.553], [8.199, 1.779, 23.554], [0.1, 1.932, 17.488], [2.943, 5.283, 23.548], [8.201, 5.12, 15.441], [1.6, 8.621, 19.824], [6.823, 8.777, 22.082], [2.978, 7.036, 21.593], [0.457, 3.529, 21.787], [2.946, 1.78, 23.548], [4.235, 7.029, 23.177], [5.386, 1.776, 23.605], [0.486, 5.189, 17.136], [2.933, 4.548, 15.374], [8.196, 8.776, 23.555], [7.302, 9.352, 16.487], [10.055, 0.372, 14.984], [2.292, 7.05, 14.233], [3.211, 9.296, 15.156], [1.617, 6.601, 10.722], [3.915, 7.01, 16.282], [10.245, 6.581, 18.416], [7.245, 3.748, 11.978], [2.39, 0.758, 13.259], [8.344, 7.826, 17.491], [4.709, 6.644, 19.041], [1.456, 7.976, 16.667], [6.702, 8.41, 19.856], [9.198, 5.382, 13.924], [6.588, 2.828, 13.248], [10.316, 0.476, 13.172], [4.104, 0.828, 12.541], [2.141, 5.326, 13.885], [9.367, 1.705, 15.926], [9.574, 9.362, 15.938], [4.564, 3.842, 14.336], [4.014, 5.219, 16.762]]}, "structure_after_r2SCAN": {"cell_angstrom": [10.5, 10.5, 29.0], "elements": "O Si Si Si O O O Si O O O Si Si O Si O Si Si Si O Si O O Si O O O Si Si O O O O O Si O O Si O O Si O O O O Si O O Si O O O O Si O Si O O O Si Si O O Si O O O O O O O O Hf O O Hf O O O O Hf O O Hf Hf O Hf O O O Hf O Hf O O O O O Hf O Hf O O O Hf O O Hf O O Hf Hf O O Hf O O O O Hf Hf O O O O Hf O Hf O O Hf O O O Hf O O O Hf O Hf O O Hf Ti O O Li O O Ti O O O O O Ti O O Ti Ti O O Li Ti", "tags": "111000111110010001101110010110011100010110000011001010110000011100100001212122111212211222111112212121112212111121222211221111222212112222221121111111111111111111111", "positions_angstrom": [[4.375, 2.276, 11.589], [4.348, 3.882, 11.402], [6.417, 7.383, 9.404], [1.159, 3.825, 6.183], [6.919, 7.622, 6.199], [6.469, 1.469, 6.42], [10.316, 4.142, 10.119], [0.206, 3.697, 11.608], [7.168, 8.156, 12.849], [7.891, 10.135, 11.257], [2.75, 7.869, 10.359], [8.874, 3.632, 6.509], [10.361, 4.846, 8.684], [5.871, 4.368, 11.287], [3.841, 4.795, 5.987], [1.033, 4.197, 7.77], [7.846, 0.888, 7.098], [8.197, 0.882, 10.226], [3.863, 8.946, 10.166], [4.77, 3.497, 5.588], [2.739, 7.596, 15.377], [1.38, 10.377, 10.928], [7.498, 5.418, 12.913], [8.081, 8.376, 7.083], [1.217, 0.791, 8.42], [1.107, 2.393, 11.748], [1.856, 8.238, 7.601], [7.808, 6.812, 12.137], [0.471, 0.003, 9.588], [8.982, 2.022, 6.802], [10.392, 9.069, 9.053], [9.314, 1.151, 19.036], [5.742, 4.688, 15.598], [0.895, 4.952, 12.382], [2.26, 1.358, 7.317], [3.602, 4.779, 7.586], [3.718, 9.927, 8.81], [7.296, 9.787, 12.709], [2.317, 4.683, 5.395], [9.32, 3.649, 12.504], [1.219, 0.826, 12.234], [7.567, 8.204, 8.642], [1.594, 2.268, 6.169], [10.159, 4.002, 5.557], [4.715, 6.122, 5.665], [6.066, 3.047, 6.471], [3.597, 4.567, 12.645], [7.614, 2.216, 10.881], [0.318, 7.854, 8.076], [0.245, 6.421, 8.85], [4.026, 10.037, 11.362], [8.157, 9.908, 6.542], [7.974, 10.234, 14.169], [4.162, 3.597, 8.529], [9.794, 0.975, 10.117], [7.206, 4.179, 16.064], [7.372, 3.883, 5.947], [3.384, 2.216, 8.13], [7.768, 0.681, 8.683], [3.17, 9.232, 7.434], [5.41, 7.195, 6.675], [3.69, 4.127, 9.966], [7.323, 6.665, 10.597], [5.247, 7.65, 18.35], [5.585, 6.609, 8.19], [2.811, 0.039, 6.541], [5.385, 8.32, 10.166], [9.612, 7.793, 6.956], [8.996, 4.578, 7.831], [4.389, 8.449, 6.743], [5.712, 3.369, 8.043], [5.981, 0.164, 12.982], [4.048, -0.632, 22.726], [0.458, 4.896, 14.933], [5.52, -0.631, 21.342], [2.378, 9.836, 18.954], [2.755, 8.126, 23.099], [8.04, 6.367, 21.147], [9.108, 8.28, 19.07], [9.401, 6.765, 12.601], [6.56, 1.256, 14.898], [8.043, 2.868, 21.148], [3.897, 8.379, 18.884], [4.048, 2.869, 22.729], [6.632, 4.621, 21.633], [4.545, 1.679, 14.524], [7.888, 2.895, 18.886], [5.515, 6.37, 21.339], [-0.051, 1.118, 23.15], [-0.052, 8.12, 23.152], [2.665, 6.447, 19.005], [1.711, 1.213, 19.486], [8.151, -0.4, 19.102], [6.812, 1.203, 19.469], [1.814, 4.6, 19.573], [2.794, -0.63, 21.141], [5.196, 8.117, 23.155], [5.81, 8.012, 16.924], [9.3, 2.868, 22.73], [3.388, 0.358, 17.591], [1.381, 4.623, 21.628], [1.352, 0.51, 15.706], [7.554, 4.767, 17.504], [7.84, -0.411, 17.184], [1.385, 1.12, 21.626], [0.264, 6.372, 21.337], [4.256, 3.542, 17.874], [6.635, 1.119, 21.635], [1.552, 2.844, 17.323], [0.56, -0.589, 17.981], [3.475, 0.305, 15.619], [10.277, 8.108, 17.343], [5.52, 2.87, 21.342], [7.242, 4.633, 19.673], [1.384, 8.121, 21.625], [0.269, -0.63, 21.336], [-0.054, 4.62, 23.152], [5.193, 4.62, 23.155], [2.265, 5.376, 17.337], [2.764, 2.946, 18.94], [9.298, 6.369, 22.729], [8.046, -0.637, 21.149], [7.062, 2.545, 16.415], [9.665, 3.276, 17.926], [5.611, -0.267, 15.695], [8.153, 6.356, 18.754], [2.792, 2.871, 21.145], [9.302, -0.634, 22.728], [8.006, 4.621, 23.103], [8.009, 1.121, 23.104], [0.16, 1.382, 17.493], [2.752, 4.625, 23.098], [8.463, 4.577, 15.095], [1.468, 7.989, 19.451], [6.633, 8.119, 21.632], [2.788, 6.378, 21.143], [0.267, 2.871, 21.337], [2.756, 1.122, 23.098], [4.045, 6.371, 22.727], [5.196, 1.119, 23.155], [0.457, 4.581, 16.965], [3.101, 4.178, 15.173], [8.006, 8.118, 23.105], [7.306, 8.802, 15.907], [10.263, 0.066, 14.88], [2.171, 6.822, 14.026], [3.245, 9.031, 14.886], [1.485, 6.91, 11.115], [3.947, 6.664, 15.869], [10.14, 6.06, 18.059], [7.288, 3.564, 12.091], [2.511, 0.743, 13.212], [8.294, 7.322, 16.874], [4.626, 6.114, 18.397], [1.621, 7.741, 16.553], [6.545, 7.845, 19.362], [9.454, 5.181, 13.664], [6.712, 2.824, 13.552], [10.418, 0.409, 13.079], [4.256, 0.796, 12.535], [2.204, 5.049, 13.854], [9.487, 1.34, 15.871], [9.725, 8.927, 15.552], [4.735, 3.63, 14.188], [4.129, 4.96, 16.565]]}, "run_times": ["melt and quench of 2 cells with the learned potential PET-MAD, 64 runs (165 atoms): 2,270 to 5,485 s each on 4 vCPUs (AMD EPYC, Intel Xeon).", "r²SCAN relaxation, 128 runs (165 atoms): 124 to 843 s each on 16 vCPUs (AMD EPYC, Intel Xeon).", "HSE06 single point, 4 runs (165 atoms): 485 to 1,230 s each on 16 vCPUs (AMD EPYC, Intel Xeon)."]}